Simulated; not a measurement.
{"formula": "Sc20Si12C", "space_group": "P2/m", "property": "relaxed structure and formation energy", "method": {"name": "r²SCAN", "program": "dft", "known_error": "On alloys and other crystals with few anions or none in our tests, it missed measured formation enthalpies by 0.05 eV per atom and volumes by 1.5% on average. Its competing phases and elements may have used any of our builds. Put on one zero, their energies agreed within 0.13 meV per atom in nine of ten, but about one magnetic run in fifty ended in another state."}, "notes": ["A learned potential took the relaxation's first steps, and DFT finished it. No distortion of lower symmetry was looked for, except any that an order of spins or orbitals brings, so the crystal may be unstable against one.", "The hull is built from a list of measured and predicted phases of these elements, in the same method. Most of those were relaxed by a learned potential and then loosely by DFT, which in a few left the potential's cell as it was.", "In our tests the cohesive energies of 22 transition metals missed by 0.4 eV per atom on average, and a compound carries its elements' errors in proportion.", "The states at the Fermi level are averaged over about 0.1 eV.", "A label such as Sc1 counts that element's sites, in the structure's order.", "The formation energy is relative to hcp Sc (ferromagnetic in r²SCAN, unlike the real metal; the moments lower that metal by about 40 meV per Sc atom), diamond Si and graphite.", "Our list of phases has no other structure of this formula, so none was compared."], "structure": {"cell": {"a": 5.85, "b": 13.668, "c": 7.895, "beta": 90.02}, "sites": [["Sc", "2i", 0, 0.3357, 0], ["Sc", "2j", 0.5, 0.3312, 0], ["Sc", "2k", 0, 0.1697, 0.5], ["Sc", "2l", 0.5, 0.1643, 0.5], ["Sc", "2m", 0.2268, 0, 0.7659], ["Sc", "2n", 0.2521, 0.5, 0.2577], ["Sc", "4o", 0.2269, 0.1174, 0.1178], ["Sc", "4o", 0.2518, 0.3794, 0.6202], ["Si", "2m", 0.2402, 0, 0.4001], ["Si", "2n", 0.2556, 0.5, 0.8946], ["Si", "4o", 0.2461, 0.1999, 0.8005], ["Si", "4o", 0.2525, 0.303, 0.3025], ["C", "1a", 0, 0, 0]], "relaxed_in": "r²SCAN", "before_relaxation": {"source": "a guess, made by putting other elements into another crystal's structure, and relaxing or resizing it with learned potentials", "space_group": "P2/m", "cell": {"a": 5.844, "b": 13.677, "c": 7.894, "beta": 90.06}, "sites": [["Sc", "2i", 0, 0.3348, 0], ["Sc", "2j", 0.5, 0.3315, 0], ["Sc", "2k", 0, 0.1687, 0.5], ["Sc", "2l", 0.5, 0.1648, 0.5], ["Sc", "2m", 0.2322, 0, 0.7674], ["Sc", "2n", 0.2507, 0.5, 0.2562], ["Sc", "4o", 0.2308, 0.1168, 0.1179], ["Sc", "4o", 0.2514, 0.379, 0.6201], ["Si", "2m", 0.2439, 0, 0.4028], ["Si", "2n", 0.2533, 0.5, 0.8935], ["Si", "4o", 0.2483, 0.2005, 0.8], ["Si", "4o", 0.2505, 0.3028, 0.3023], ["C", "1a", 0, 0, 0]]}}, "values": {"formation_energy_eV_per_atom": -0.82, "energy_above_hull_meV_per_atom": 2, "cohesive_energy_eV_per_atom": 5.19, "band_gap_eV": 0.0, "states_at_fermi_level_per_eV_per_atom": 0.54, "unenhanced_sommerfeld_coefficient_mJ_per_K2_per_mol_of_atoms": 1.26, "density_g_per_cm3": 3.28, "volume_Å3_per_atom": 19.13, "magnetic_order": "none", "dimensions_of_bonding": 3, "is_polar": false, "nearest_neighbours_Å": {"Sc–C": 2.28, "Sc–Si": 2.72}, "neighbours": {"Sc1, Sc2, Sc3 and Sc4": "6 Si at 2.81 to 2.85 Å and 8 Sc (2 at 2.93 and 6 at 3.36 to 3.47 Å)", "Sc5 and Sc7": "1 C at 2.28 Å, 5 Si at 2.75 to 3.38 Å and 10 Sc at 3.21 to 3.70 Å", "Sc6 and Sc8": "5 Si at 2.72 to 3.20 Å and 10 Sc at 3.30 to 3.51 Å", "Si1": "9 Sc at 2.75 to 3.38 Å and 1 Si at 3.22 Å", "Si2 and Si4": "9 Sc at 2.72 to 3.20 Å", "Si3": "9 Sc at 2.75 to 3.34 Å and 2 Si at 3.34 and 3.35 Å", "C": "6 Sc at 2.28 Å [CSc₆ octahedron]"}, "lowest_mixture_of_other_formulas": [{"formula": "Sc15Si9C", "space_group": "P6_3mc", "share_of_atoms": 0.758, "formation_energy_eV_per_atom": -0.827, "structure_is_by_analogy": true}, {"formula": "Sc5Si3", "space_group": "P6_3/mcm", "share_of_atoms": 0.242, "formation_energy_eV_per_atom": -0.81, "structure_is_from": "the Materials Project"}], "energy_above_that_mixture_meV_per_atom": 2}, "notes_on_the_results": {"notes": ["The relaxed crystal is itself among the listed phases, one built by analogy with a form of Y₂₀Si₁₂C.", "No lower state came from starting with parallel or opposed spins."]}, "run_times": {"relaxation_and_ground_state": ["The learned potential PET-MAD, first guess at the structure, which DFT may not use (33 atoms): 17 s on 4 vCPUs (AMD EPYC).", "r²SCAN single point, 15 runs: from 14 s (33 atoms, 18 k-points, spin-polarised) to 1.7 min (33 atoms, 80 k-points, spin-polarised, light settings) on 16 vCPUs, summing to 12 min.", "r²SCAN relaxation (33 atoms, 60 k-points, 5 steps): 35 s on 16 vCPUs (Intel Xeon).", "r²SCAN single point with band energies (33 atoms, 80 k-points, bands at 128 k-points): 35 s on 16 vCPUs (AMD EPYC).", "Together these used 3.4 vCPU-hours."]}}